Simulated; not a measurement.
{"formula": "Tl2Mn2SnS6", "space_group": "C2/m", "property": "band gap", "method": {"name": "HSE06, without phonons or spin–orbit coupling", "program": "dft", "known_error": "In our tests HSE06 and r²SCAN disagreed on which magnets are half-metals, as on Co₂MnSi and Co₂FeSi, and we have no test of one spin's gap against measurement."}, "notes": ["HSE06 exaggerates a metal's splitting of the spins, and can make a half-metal of one that really has no such gap, or no moments.", "The calculation keeps the crystal's symmetry, so it could miss a gap that needs orbitals or charges to order, or atoms to pair.", "The remaining notes are on the crystal's structure and ground state.", "Without a U, r²SCAN can turn an insulating sulfide or selenide with moments into a metal, as r²SCAN did GaV₄S₈ in our tests, though most such metals had no gap in HSE06 either.", "r²SCAN can give a metal moments that are too large, or that the real one lacks, and can choose the wrong order."], "structure": {"cell": {"a": 6.243, "b": 10.978, "c": 7.759, "beta": 104.38}, "sites": [["Tl", "4g", 0, 0.1631, 0], ["Mn", "4h", 0, 0.3321, 0.5], ["Sn", "2c", 0, 0, 0.5], ["S", "4i", 0.285, 0, 0.3157], ["S", "8j", 0.2332, 0.1709, 0.6821]], "relaxed_in": "r²SCAN", "starting_structure": "a calculated one from the Alexandria database"}, "values": {"band_gap_eV": 0.0, "gap_of_one_spin_eV": 1.37}, "ground_state": {"method": "r²SCAN", "program": "dft", "energy_above_hull_meV_per_atom": 27, "band_gap_eV": 0.0, "band_gap_with_spin_orbit_eV": 0.0, "magnetic_order": "ferromagnetic"}, "notes_on_the_results": {"notes": ["It is a half-metal in HSE06: the minority spin has a gap of 1.37 eV, with the Fermi level about 0.4 eV above the gap's lower edge.", "In r²SCAN it is a half-metal too."]}, "run_times": {"this_property": ["HSE06 single point with band energies (11 atoms, 75 k-points, bands at 15 k-points, spin-polarised): 1.9 min on 16 vCPUs (Intel Xeon).", "HSE06 single point with band energies (11 atoms, 75 k-points, bands at 15 k-points, spin-polarised): 51 s on 32 vCPUs (Intel Xeon).", "PBEsol+U single point, 2 runs (11 atoms, 12 k-points, spin-polarised): 7 to 10 s each on 4 vCPUs (Intel Xeon).", "PBEsol+U search for the lowest filling of the orbitals (11 atoms, 12 k-points, spin-polarised, light settings): 9 s on 4 vCPUs (Intel Xeon).", "Together these used 59 vCPU-minutes."]}}